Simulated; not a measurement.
{"material": "amorphous Ti₀.₆La₀.₄O₁.₃₁N₀.₃₃ on 4H-SiC", "family": "amorphous insulators on GaN and silicon carbide", "design": {"channel": "4H-SiC", "host": "Ti", "guest": "La", "share": 0.4, "nitrogen": 0.2}, "what": "one periodic stack of amorphous Ti₀.₆La₀.₄O₁.₃₁N₀.₃₃ and 4H-SiC(0001), with two interfaces", "formula": "La14Ti21C120H24N14O54Si120", "method": "Quenched from the melt with the learned potential PET-MAD, and partly relaxed in r²SCAN with the channel's inner planes held. The barriers use this stack's line-up, HSE06 edges for the channel, and dielectric-dependent PBE0 edges for the vibrating glass. The channel is two mirrored halves, whose backs are capped with hydrogen and face each other across a gap.", "check_against_measurements": {"summary": "Barriers for holes were compared with 18 photoemission values from three groups, mostly of simple oxides on GaN. A change of insulator within one group's values was 0.63 eV off, against 1.03 eV for predicting no change, but among the metal oxides alone it was hardly better than predicting no change. Barriers for electrons failed the same check (1.6 eV off, no better than no change), and oxynitrides, the interface's own dipole and the other properties are unchecked.", "properties": {"barrier for holes": {"bar": "missed, with an error in a change of 0.63 eV, where 0.5 was allowed and predicting no change gives 1.03", "least_change_taken_as_resolved": "0.65 eV"}}, "failed": {"barrier for electrons": "an error in a change of 1.63 eV, against a bar of 0.50 and 1.60 for predicting no change"}}, "known_limit": "Against 12 measured cases on GaN and SiC, ten of this method's conduction edges were within about 0.8 eV, as often high as low. MgO's was about 3 eV too low, and that of an oxide of Al and Ti 1.5 eV too high. So a change in the barrier for electrons between insulators was no better than predicting none.", "caveats": ["By our own rule, a cell is partly crystallised if its cations' strongest Bragg peak is over half a perfect crystal's. Glassy ones have 0.15 to 0.4 of it, and some lie between.", "The hybrid's gaps of these glasses can miss those of real films by about 2 eV either way. Silica's is 9.9 eV against a measured 8.9 (Afanas'ev and Stesmans, 2000), and MgO's barriers on GaN are 2.3 eV for holes and 0.1 for electrons, against a measured 1.2 and 2.8 (Supardan and colleagues, 2019)."], "quench_ps": 13.8, "partly_crystallised": false, "strongest_bragg_peak_of_the_cations": 0.294, "barriers_ev": {"electrons": -0.217, "holes": 1.104}, "r2scan_gap_at_one_k_point_ev": 0.91, "largest_force_left_ev_angstrom": 0.066, "structure_from_learned_potential": {"lattice_angstrom": [[9.228, 5.328, 0.0], [-9.228, 5.328, 0.0], [0.0, 0.0, 44.342]], "sites_fractional": [["Si", 0.0014, 0.4989, 0.6202], ["Si", 0.1627, 0.8321, 0.6157], ["Si", 0.0044, 0.0008, 0.6183], ["Si", 0.1651, 0.3277, 0.6187], ["Si", 0.3331, 0.6771, 0.6172], ["Si", 0.3369, 0.1714, 0.6159], ["Si", 0.5005, 0.5057, 0.618], ["Si", 0.6704, 0.8356, 0.6176], ["Si", 0.4965, 0.002, 0.616], ["Si", 0.6628, 0.3305, 0.6194], ["Si", 0.8313, 0.6638, 0.6182], ["Si", 0.8331, 0.1684, 0.6189], ["C", 0.1636, 0.666, 0.6031], ["C", 0.3301, 0.0006, 0.6023], ["C", 0.1677, 0.1659, 0.6032], ["C", 0.3308, 0.5029, 0.6054], ["C", 0.5035, 0.8375, 0.6035], ["C", 0.5028, 0.339, 0.6036], ["C", 0.6673, 0.668, 0.6034], ["C", 0.8373, 0.0028, 0.6046], ["C", 0.6657, 0.1675, 0.604], ["C", 0.8323, 0.4967, 0.6054], ["C", 0.9965, 0.8321, 0.6035], ["C", 0.001, 0.3332, 0.6047], ["Si", 0.1655, 0.6658, 0.561], ["Si", 0.3326, 0.0001, 0.5604], ["Si", 0.1663, 0.1663, 0.5609], ["Si", 0.3325, 0.5004, 0.5618], ["Si", 0.5009, 0.834, 0.561], ["Si", 0.5012, 0.3349, 0.5611], ["Si", 0.6669, 0.6667, 0.5611], ["Si", 0.8343, 0.0007, 0.5616], ["Si", 0.6669, 0.1673, 0.5614], ["Si", 0.833, 0.499, 0.562], ["Si", 0.9989, 0.8331, 0.561], ["Si", 0.0002, 0.3335, 0.5619], ["C", 0.1667, 0.5, 0.5472], ["C", 0.3333, 0.8333, 0.5472], ["C", 0.1667, 1.0, 0.5472], ["C", 0.3333, 0.3333, 0.5472], ["C", 0.5, 0.6667, 0.5472], ["C", 0.5, 0.1667, 0.5472], ["C", 0.6667, 0.5, 0.5472], ["C", 0.8333, 0.8333, 0.5472], ["C", 0.6667, 1.0, 0.5472], ["C", 0.8333, 0.3333, 0.5472], ["C", 0.0, 0.6667, 0.5472], ["C", 0.0, 0.1667, 0.5472], ["Si", 0.1667, 0.5, 0.5045], ["Si", 0.3333, 0.8333, 0.5045], ["Si", 0.1667, 1.0, 0.5045], ["Si", 0.3333, 0.3333, 0.5045], ["Si", 0.5, 0.6667, 0.5045], ["Si", 0.5, 0.1667, 0.5045], ["Si", 0.6667, 0.5, 0.5045], ["Si", 0.8333, 0.8333, 0.5045], ["Si", 0.6667, 1.0, 0.5045], ["Si", 0.8333, 0.3333, 0.5045], ["Si", 0.0, 0.6667, 0.5045], ["Si", 0.0, 0.1667, 0.5045], ["C", 0.1667, 0.6667, 0.4902], ["C", 0.3333, 0.0, 0.4902], ["C", 0.1667, 0.1667, 0.4902], ["C", 0.3333, 0.5, 0.4902], ["C", 0.5, 0.8333, 0.4902], ["C", 0.5, 0.3333, 0.4902], ["C", 0.6667, 0.6667, 0.4902], ["C", 0.8333, 0.0, 0.4902], ["C", 0.6667, 0.1667, 0.4902], ["C", 0.8333, 0.5, 0.4902], ["C", 0.0, 0.8333, 0.4902], ["C", 0.0, 0.3333, 0.4902], ["Si", 0.1667, 0.6667, 0.4477], ["Si", 0.3333, 0.0, 0.4477], ["Si", 0.1667, 0.1667, 0.4477], ["Si", 0.3333, 0.5, 0.4477], ["Si", 0.5, 0.8333, 0.4477], ["Si", 0.5, 0.3333, 0.4477], ["Si", 0.6667, 0.6667, 0.4477], ["Si", 0.8333, 0.0, 0.4477], ["Si", 0.6667, 0.1667, 0.4477], ["Si", 0.8333, 0.5, 0.4477], ["Si", 0.0, 0.8333, 0.4477], ["Si", 0.0, 0.3333, 0.4477], ["C", 1.0, 0.5, 0.4336], ["C", 0.1667, 0.8333, 0.4336], ["C", 0.0, 0.0, 0.4336], ["C", 0.1667, 0.3333, 0.4336], ["C", 0.3333, 0.6667, 0.4336], ["C", 0.3333, 0.1667, 0.4336], ["C", 0.5, 0.5, 0.4336], ["C", 0.6667, 0.8333, 0.4336], ["C", 0.5, 1.0, 0.4336], ["C", 0.6667, 0.3333, 0.4336], ["C", 0.8333, 0.6667, 0.4336], ["C", 0.8333, 0.1667, 0.4336], ["Si", 1.0, 0.5, 0.3909], ["Si", 0.1667, 0.8333, 0.3909], ["Si", 0.0, 0.0, 0.3909], ["Si", 0.1667, 0.3333, 0.3909], ["Si", 0.3333, 0.6667, 0.3909], ["Si", 0.3333, 0.1667, 0.3909], ["Si", 0.5, 0.5, 0.3909], ["Si", 0.6667, 0.8333, 0.3909], ["Si", 0.5, 1.0, 0.3909], ["Si", 0.6667, 0.3333, 0.3909], ["Si", 0.8333, 0.6667, 0.3909], ["Si", 0.8333, 0.1667, 0.3909], ["C", 0.1667, 0.6667, 0.3767], ["C", 0.3333, 0.0, 0.3767], ["C", 0.1667, 0.1667, 0.3767], ["C", 0.3333, 0.5, 0.3767], ["C", 0.5, 0.8333, 0.3767], ["C", 0.5, 0.3333, 0.3767], ["C", 0.6667, 0.6667, 0.3767], ["C", 0.8333, 0.0, 0.3767], ["C", 0.6667, 0.1667, 0.3767], ["C", 0.8333, 0.5, 0.3767], ["C", 0.0, 0.8333, 0.3767], ["C", 0.0, 0.3333, 0.3767], ["H", 0.1667, 0.6667, 0.3525], ["H", 0.3333, 0.0, 0.3525], ["H", 0.1667, 0.1667, 0.3525], ["H", 0.3333, 0.5, 0.3525], ["H", 0.5, 0.8333, 0.3525], ["H", 0.5, 0.3333, 0.3525], ["H", 0.6667, 0.6667, 0.3525], ["H", 0.8333, 0.0, 0.3525], ["H", 0.6667, 0.1667, 0.3525], ["H", 0.8333, 0.5, 0.3525], ["H", 0.0, 0.8333, 0.3525], ["H", 0.0, 0.3333, 0.3525], ["Si", 0.995, 0.4961, 0.9996], ["Si", 0.1664, 0.8398, 0.9996], ["Si", 0.9993, 0.0043, 0.9984], ["Si", 0.1708, 0.3381, 0.0008], ["Si", 0.3333, 0.6676, 0.9991], ["Si", 0.335, 0.1682, 1.0], ["Si", 0.5002, 0.501, 0.9998], ["Si", 0.6682, 0.8357, 0.0011], ["Si", 0.4997, 0.0016, 0.9997], ["Si", 0.6671, 0.3303, 0.9991], ["Si", 0.8314, 0.6691, 0.9989], ["Si", 0.8358, 0.1669, 0.9998], ["C", 0.1638, 0.6679, 0.0125], ["C", 0.3339, 0.0022, 0.0143], ["C", 0.1679, 0.1684, 0.0136], ["C", 0.3349, 0.5024, 0.0145], ["C", 0.4999, 0.835, 0.014], ["C", 0.5017, 0.3337, 0.0135], ["C", 0.6661, 0.6672, 0.0141], ["C", 0.8347, 0.0019, 0.0145], ["C", 0.6683, 0.1664, 0.0141], ["C", 0.8307, 0.5009, 0.0133], ["C", 0.9982, 0.8362, 0.0135], ["C", 0.0018, 0.3344, 0.0143], ["Si", 0.166, 0.6669, 0.056], ["Si", 0.3334, 0.0004, 0.0568], ["Si", 0.1667, 0.1666, 0.0566], ["Si", 0.3336, 0.5005, 0.0569], ["Si", 0.4999, 0.8337, 0.0566], ["Si", 0.5004, 0.3332, 0.0565], ["Si", 0.6667, 0.6666, 0.0567], ["Si", 0.8339, 0.0005, 0.0568], ["Si", 0.667, 0.1665, 0.0566], ["Si", 0.8327, 0.5003, 0.0563], ["Si", 0.9994, 0.8338, 0.0563], ["Si", 0.0003, 0.3336, 0.0568], ["C", 0.1667, 0.5, 0.0709], ["C", 0.3333, 0.8333, 0.0709], ["C", 0.1667, 1.0, 0.0709], ["C", 0.3333, 0.3333, 0.0709], ["C", 0.5, 0.6667, 0.0709], ["C", 0.5, 0.1667, 0.0709], ["C", 0.6667, 0.5, 0.0709], ["C", 0.8333, 0.8333, 0.0709], ["C", 0.6667, 1.0, 0.0709], ["C", 0.8333, 0.3333, 0.0709], ["C", 0.0, 0.6667, 0.0709], ["C", 0.0, 0.1667, 0.0709], ["Si", 0.1667, 0.5, 0.1136], ["Si", 0.3333, 0.8333, 0.1136], ["Si", 0.1667, 1.0, 0.1136], ["Si", 0.3333, 0.3333, 0.1136], ["Si", 0.5, 0.6667, 0.1136], ["Si", 0.5, 0.1667, 0.1136], ["Si", 0.6667, 0.5, 0.1136], ["Si", 0.8333, 0.8333, 0.1136], ["Si", 0.6667, 1.0, 0.1136], ["Si", 0.8333, 0.3333, 0.1136], ["Si", 0.0, 0.6667, 0.1136], ["Si", 0.0, 0.1667, 0.1136], ["C", 0.1667, 0.6667, 0.1278], ["C", 0.3333, 0.0, 0.1278], ["C", 0.1667, 0.1667, 0.1278], ["C", 0.3333, 0.5, 0.1278], ["C", 0.5, 0.8333, 0.1278], ["C", 0.5, 0.3333, 0.1278], ["C", 0.6667, 0.6667, 0.1278], ["C", 0.8333, 0.0, 0.1278], ["C", 0.6667, 0.1667, 0.1278], ["C", 0.8333, 0.5, 0.1278], ["C", 0.0, 0.8333, 0.1278], ["C", 0.0, 0.3333, 0.1278], ["Si", 0.1667, 0.6667, 0.1704], ["Si", 0.3333, 0.0, 0.1704], ["Si", 0.1667, 0.1667, 0.1704], ["Si", 0.3333, 0.5, 0.1704], ["Si", 0.5, 0.8333, 0.1704], ["Si", 0.5, 0.3333, 0.1704], ["Si", 0.6667, 0.6667, 0.1704], ["Si", 0.8333, 0.0, 0.1704], ["Si", 0.6667, 0.1667, 0.1704], ["Si", 0.8333, 0.5, 0.1704], ["Si", 0.0, 0.8333, 0.1704], ["Si", 0.0, 0.3333, 0.1704], ["C", 1.0, 0.5, 0.1844], ["C", 0.1667, 0.8333, 0.1844], ["C", 0.0, 0.0, 0.1844], ["C", 0.1667, 0.3333, 0.1844], ["C", 0.3333, 0.6667, 0.1844], ["C", 0.3333, 0.1667, 0.1844], ["C", 0.5, 0.5, 0.1844], ["C", 0.6667, 0.8333, 0.1844], ["C", 0.5, 1.0, 0.1844], ["C", 0.6667, 0.3333, 0.1844], ["C", 0.8333, 0.6667, 0.1844], ["C", 0.8333, 0.1667, 0.1844], ["Si", 1.0, 0.5, 0.2271], ["Si", 0.1667, 0.8333, 0.2271], ["Si", 0.0, 0.0, 0.2271], ["Si", 0.1667, 0.3333, 0.2271], ["Si", 0.3333, 0.6667, 0.2271], ["Si", 0.3333, 0.1667, 0.2271], ["Si", 0.5, 0.5, 0.2271], ["Si", 0.6667, 0.8333, 0.2271], ["Si", 0.5, 1.0, 0.2271], ["Si", 0.6667, 0.3333, 0.2271], ["Si", 0.8333, 0.6667, 0.2271], ["Si", 0.8333, 0.1667, 0.2271], ["C", 0.1667, 0.6667, 0.2414], ["C", 0.3333, 0.0, 0.2414], ["C", 0.1667, 0.1667, 0.2414], ["C", 0.3333, 0.5, 0.2414], ["C", 0.5, 0.8333, 0.2414], ["C", 0.5, 0.3333, 0.2414], ["C", 0.6667, 0.6667, 0.2414], ["C", 0.8333, 0.0, 0.2414], ["C", 0.6667, 0.1667, 0.2414], ["C", 0.8333, 0.5, 0.2414], ["C", 0.0, 0.8333, 0.2414], ["C", 0.0, 0.3333, 0.2414], ["H", 0.1667, 0.6667, 0.2655], ["H", 0.3333, 0.0, 0.2655], ["H", 0.1667, 0.1667, 0.2655], ["H", 0.3333, 0.5, 0.2655], ["H", 0.5, 0.8333, 0.2655], ["H", 0.5, 0.3333, 0.2655], ["H", 0.6667, 0.6667, 0.2655], ["H", 0.8333, 0.0, 0.2655], ["H", 0.6667, 0.1667, 0.2655], ["H", 0.8333, 0.5, 0.2655], ["H", 0.0, 0.8333, 0.2655], ["H", 0.0, 0.3333, 0.2655], ["Ti", 0.9807, 0.8101, 0.6791], ["O", 0.3322, 0.7113, 0.6534], ["Ti", 0.4926, 0.3717, 0.7354], ["N", 0.3225, 0.0146, 0.909], ["O", 0.838, 0.6729, 0.8113], ["O", 0.6432, 0.5276, 0.7104], ["La", 0.2508, 0.8144, 0.8649], ["O", 0.3381, 0.6677, 0.9631], ["N", 0.8311, 0.6629, 0.6573], ["O", 0.072, 0.8624, 0.7757], ["Ti", 0.209, 0.1572, 0.6835], ["Ti", 0.9411, 0.4467, 0.8754], ["O", 0.9836, 0.2018, 0.771], ["N", 0.8582, 0.1788, 0.961], ["La", 0.498, 0.8251, 0.9294], ["La", 0.2804, 0.5191, 0.6861], ["O", 0.258, 0.2425, 0.8206], ["O", 0.1159, 0.9428, 0.8349], ["N", 0.5423, 0.7175, 0.7077], ["Ti", 0.1348, 0.2678, 0.7423], ["N", 0.3723, 0.4858, 0.9006], ["Ti", 0.3194, 0.6467, 0.8012], ["O", 0.969, 0.4753, 0.963], ["La", 0.3117, 0.0332, 0.7992], ["O", 0.1803, 0.3397, 0.9629], ["O", 0.2885, 0.7382, 0.7112], ["La", 0.7699, 0.6965, 0.7533], ["O", 0.4935, 0.8309, 0.87], ["O", 0.2892, 0.7965, 0.8125], ["N", 0.5704, 0.2518, 0.7222], ["Ti", 0.1991, 0.4859, 0.9005], ["O", 0.3032, 0.2989, 0.762], ["O", 0.8396, 0.3363, 0.8439], ["O", 0.4681, 0.0046, 0.6524], ["N", 0.5776, 0.4623, 0.7711], ["O", 0.0039, 0.6339, 0.8701], ["N", 0.4119, 0.5603, 0.8198], ["Ti", 0.0255, 0.2048, 0.9401], ["O", 0.0054, 0.8656, 0.9139], ["O", 0.4947, 0.4921, 0.9632], ["Ti", 0.4799, 0.8162, 0.7306], ["O", 0.1328, 0.5088, 0.793], ["O", 0.1538, 0.8265, 0.6529], ["O", 0.6806, 0.8334, 0.6545], ["O", 0.1705, 0.3052, 0.6553], ["O", 0.8264, 0.1658, 0.6553], ["Ti", 0.4848, 0.1513, 0.684], ["N", 0.4937, 0.3107, 0.9121], ["O", 0.6485, 0.142, 0.9126], ["N", 0.6837, 0.1693, 0.7829], ["O", 0.3989, 0.9642, 0.7574], ["Ti", 0.3818, 0.3662, 0.9331], ["O", 0.0054, 0.4954, 0.6568], ["La", 0.1215, 0.682, 0.7542], ["Ti", 0.4291, 0.4097, 0.8043], ["O", 0.2334, 0.6677, 0.9083], ["O", 0.3387, 0.1699, 0.9621], ["O", 0.8252, 0.4385, 0.9074], ["La", 0.0745, 0.3056, 0.8234], ["O", 0.1259, 0.4181, 0.7275], ["Ti", 0.8233, 0.8332, 0.9374], ["La", 0.6493, 0.0735, 0.8597], ["O", 0.6735, 0.9765, 0.7454], ["La", 0.7991, 0.0195, 0.6935], ["Ti", 0.4833, 0.1481, 0.9321], ["Ti", 0.5781, 0.1002, 0.7473], ["O", 0.0252, 0.0005, 0.6561], ["O", 0.8317, 0.0875, 0.8244], ["O", 0.4935, 0.0053, 0.9629], ["O", 0.5227, 0.995, 0.7034], ["La", 0.8315, 0.4595, 0.6944], ["O", 0.831, 0.6797, 0.9614], ["N", 0.279, 0.0242, 0.6946], ["O", 0.1637, 0.8609, 0.9628], ["O", 0.8373, 0.8225, 0.7032], ["O", 0.0555, 0.1263, 0.7121], ["O", 0.4369, 0.0685, 0.8449], ["O", 0.3945, 0.6974, 0.7631], ["Ti", 0.1617, 0.0094, 0.9336], ["O", 0.5065, 0.5298, 0.655], ["N", 0.9974, 0.0171, 0.959], ["O", 0.0154, 0.707, 0.7063], ["La", 0.5701, 0.6422, 0.8683], ["O", 0.3298, 0.3247, 0.705], ["Ti", 0.7972, 0.0691, 0.784], ["Ti", 0.8094, 0.2957, 0.9357], ["La", 0.3444, 0.2041, 0.8698], ["O", 0.8751, 0.5393, 0.7541], ["O", 0.6796, 0.8396, 0.9643], ["La", 0.7535, 0.4204, 0.8015], ["O", 0.1401, 0.4822, 0.8611], ["O", 0.1849, 0.1854, 0.915], ["O", 0.545, 0.3956, 0.8332], ["O", 0.3544, 0.192, 0.6525], ["O", 0.6446, 0.3106, 0.6569], ["O", 0.8359, 0.904, 0.7854], ["N", 0.9969, 0.3269, 0.9096], ["La", 0.0171, 0.661, 0.9298], ["Ti", 0.3125, 0.8661, 0.6801], ["N", 0.7131, 0.8093, 0.9052], ["Ti", 0.651, 0.6672, 0.6816], ["Ti", 0.9637, 0.8592, 0.8081], ["O", 0.6683, 0.3083, 0.962]]}, "structure_after_r2scan": {"lattice_angstrom": [[9.228, 5.328, 0.0], [-9.228, 5.328, 0.0], [0.0, 0.0, 44.342]], "sites_fractional": [["Si", 0.002, 0.4973, 0.6202], ["Si", 0.1625, 0.8304, 0.6162], ["Si", 0.0035, 0.999, 0.6185], ["Si", 0.1639, 0.3251, 0.6187], ["Si", 0.3329, 0.6759, 0.6172], ["Si", 0.3368, 0.1705, 0.6161], ["Si", 0.4993, 0.5038, 0.6182], ["Si", 0.6696, 0.8337, 0.6178], ["Si", 0.4966, 0.0008, 0.6159], ["Si", 0.6621, 0.329, 0.6191], ["Si", 0.8304, 0.6613, 0.6183], ["Si", 0.832, 0.1673, 0.6193], ["C", 0.1637, 0.6653, 0.6032], ["C", 0.3297, 0.9994, 0.6027], ["C", 0.1672, 0.164, 0.6033], ["C", 0.3299, 0.5013, 0.6056], ["C", 0.5032, 0.8361, 0.6036], ["C", 0.502, 0.3379, 0.6037], ["C", 0.6666, 0.6663, 0.6036], ["C", 0.8364, 0.0016, 0.605], ["C", 0.6653, 0.1663, 0.6039], ["C", 0.8325, 0.4953, 0.6054], ["C", 0.9963, 0.8306, 0.6038], ["C", 0.0002, 0.3313, 0.6048], ["Si", 0.1655, 0.6657, 0.561], ["Si", 0.3323, 0.9998, 0.5606], ["Si", 0.1662, 0.1658, 0.561], ["Si", 0.3322, 0.5002, 0.5619], ["Si", 0.5009, 0.8339, 0.561], ["Si", 0.5011, 0.3348, 0.5612], ["Si", 0.6668, 0.6664, 0.5612], ["Si", 0.8343, 0.0006, 0.5618], ["Si", 0.6668, 0.1669, 0.5613], ["Si", 0.833, 0.4987, 0.562], ["Si", 0.9989, 0.8328, 0.5611], ["Si", 0.0, 0.333, 0.5619], ["C", 0.1667, 0.5, 0.5472], ["C", 0.3333, 0.8333, 0.5472], ["C", 0.1667, 1.0, 0.5472], ["C", 0.3333, 0.3333, 0.5472], ["C", 0.5, 0.6667, 0.5472], ["C", 0.5, 0.1667, 0.5472], ["C", 0.6667, 0.5, 0.5472], ["C", 0.8333, 0.8333, 0.5472], ["C", 0.6667, 1.0, 0.5472], ["C", 0.8333, 0.3333, 0.5472], ["C", 0.0, 0.6667, 0.5472], ["C", 0.0, 0.1667, 0.5472], ["Si", 0.1667, 0.5, 0.5045], ["Si", 0.3333, 0.8333, 0.5045], ["Si", 0.1667, 1.0, 0.5045], ["Si", 0.3333, 0.3333, 0.5045], ["Si", 0.5, 0.6667, 0.5045], ["Si", 0.5, 0.1667, 0.5045], ["Si", 0.6667, 0.5, 0.5045], ["Si", 0.8333, 0.8333, 0.5045], ["Si", 0.6667, 1.0, 0.5045], ["Si", 0.8333, 0.3333, 0.5045], ["Si", 0.0, 0.6667, 0.5045], ["Si", 0.0, 0.1667, 0.5045], ["C", 0.1667, 0.6667, 0.4902], ["C", 0.3333, 0.0, 0.4902], ["C", 0.1667, 0.1667, 0.4902], ["C", 0.3333, 0.5, 0.4902], ["C", 0.5, 0.8333, 0.4902], ["C", 0.5, 0.3333, 0.4902], ["C", 0.6667, 0.6667, 0.4902], ["C", 0.8333, 0.0, 0.4902], ["C", 0.6667, 0.1667, 0.4902], ["C", 0.8333, 0.5, 0.4902], ["C", 0.0, 0.8333, 0.4902], ["C", 0.0, 0.3333, 0.4902], ["Si", 0.1667, 0.6667, 0.4477], ["Si", 0.3333, 0.0, 0.4477], ["Si", 0.1667, 0.1667, 0.4477], ["Si", 0.3333, 0.5, 0.4477], ["Si", 0.5, 0.8333, 0.4477], ["Si", 0.5, 0.3333, 0.4477], ["Si", 0.6667, 0.6667, 0.4477], ["Si", 0.8333, 0.0, 0.4477], ["Si", 0.6667, 0.1667, 0.4477], ["Si", 0.8333, 0.5, 0.4477], ["Si", 0.0, 0.8333, 0.4477], ["Si", 0.0, 0.3333, 0.4477], ["C", 1.0, 0.5, 0.4336], ["C", 0.1667, 0.8333, 0.4336], ["C", 0.0, 0.0, 0.4336], ["C", 0.1667, 0.3333, 0.4336], ["C", 0.3333, 0.6667, 0.4336], ["C", 0.3333, 0.1667, 0.4336], ["C", 0.5, 0.5, 0.4336], ["C", 0.6667, 0.8333, 0.4336], ["C", 0.5, 1.0, 0.4336], ["C", 0.6667, 0.3333, 0.4336], ["C", 0.8333, 0.6667, 0.4336], ["C", 0.8333, 0.1667, 0.4336], ["Si", 1.0, 0.5, 0.3909], ["Si", 0.1667, 0.8333, 0.3909], ["Si", 0.0, 0.0, 0.3909], ["Si", 0.1667, 0.3333, 0.3909], ["Si", 0.3333, 0.6667, 0.3909], ["Si", 0.3333, 0.1667, 0.3909], ["Si", 0.5, 0.5, 0.3909], ["Si", 0.6667, 0.8333, 0.3909], ["Si", 0.5, 1.0, 0.3909], ["Si", 0.6667, 0.3333, 0.3909], ["Si", 0.8333, 0.6667, 0.3909], ["Si", 0.8333, 0.1667, 0.3909], ["C", 0.1667, 0.6667, 0.3767], ["C", 0.3333, 0.0, 0.3767], ["C", 0.1667, 0.1667, 0.3767], ["C", 0.3333, 0.5, 0.3767], ["C", 0.5, 0.8333, 0.3767], ["C", 0.5, 0.3333, 0.3767], ["C", 0.6667, 0.6667, 0.3767], ["C", 0.8333, 0.0, 0.3767], ["C", 0.6667, 0.1667, 0.3767], ["C", 0.8333, 0.5, 0.3767], ["C", 0.0, 0.8333, 0.3767], ["C", 0.0, 0.3333, 0.3767], ["H", 0.1667, 0.6667, 0.3525], ["H", 0.3333, 0.0, 0.3525], ["H", 0.1667, 0.1667, 0.3525], ["H", 0.3333, 0.5, 0.3525], ["H", 0.5, 0.8333, 0.3525], ["H", 0.5, 0.3333, 0.3525], ["H", 0.6667, 0.6667, 0.3525], ["H", 0.8333, 0.0, 0.3525], ["H", 0.6667, 0.1667, 0.3525], ["H", 0.8333, 0.5, 0.3525], ["H", 0.0, 0.8333, 0.3525], ["H", 0.0, 0.3333, 0.3525], ["Si", 0.9954, 0.495, 0.0], ["Si", 0.1663, 0.8378, 0.9999], ["Si", 0.9993, 0.0026, 0.9989], ["Si", 0.1707, 0.3365, 0.0011], ["Si", 0.3339, 0.6663, 0.9994], ["Si", 0.3349, 0.1663, 0.0002], ["Si", 0.5002, 0.4992, 1.0], ["Si", 0.6683, 0.8339, 0.0014], ["Si", 0.4996, 0.9995, 0.0002], ["Si", 0.6674, 0.3288, 0.9997], ["Si", 0.8317, 0.6673, 0.9994], ["Si", 0.8362, 0.1657, 0.0001], ["C", 0.1643, 0.6666, 0.0126], ["C", 0.3338, 0.0007, 0.0144], ["C", 0.1683, 0.1673, 0.0137], ["C", 0.3352, 0.5011, 0.0145], ["C", 0.5004, 0.8336, 0.0142], ["C", 0.5017, 0.3322, 0.0136], ["C", 0.6661, 0.6655, 0.0142], ["C", 0.8345, 0.0003, 0.0147], ["C", 0.6684, 0.1649, 0.0143], ["C", 0.8309, 0.4995, 0.0136], ["C", 0.9984, 0.8346, 0.0138], ["C", 0.0023, 0.3336, 0.0145], ["Si", 0.1659, 0.6666, 0.056], ["Si", 0.3333, 0.0001, 0.0568], ["Si", 0.1667, 0.1663, 0.0566], ["Si", 0.3336, 0.5003, 0.0568], ["Si", 0.5, 0.8335, 0.0566], ["Si", 0.5004, 0.3329, 0.0565], ["Si", 0.6665, 0.6661, 0.0567], ["Si", 0.8338, 0.0003, 0.0569], ["Si", 0.6671, 0.1661, 0.0567], ["Si", 0.8325, 0.5, 0.0564], ["Si", 0.9994, 0.8336, 0.0564], ["Si", 0.0004, 0.3334, 0.0569], ["C", 0.1667, 0.5, 0.0709], ["C", 0.3333, 0.8333, 0.0709], ["C", 0.1667, 1.0, 0.0709], ["C", 0.3333, 0.3333, 0.0709], ["C", 0.5, 0.6667, 0.0709], ["C", 0.5, 0.1667, 0.0709], ["C", 0.6667, 0.5, 0.0709], ["C", 0.8333, 0.8333, 0.0709], ["C", 0.6667, 1.0, 0.0709], ["C", 0.8333, 0.3333, 0.0709], ["C", 0.0, 0.6667, 0.0709], ["C", 0.0, 0.1667, 0.0709], ["Si", 0.1667, 0.5, 0.1136], ["Si", 0.3333, 0.8333, 0.1136], ["Si", 0.1667, 1.0, 0.1136], ["Si", 0.3333, 0.3333, 0.1136], ["Si", 0.5, 0.6667, 0.1136], ["Si", 0.5, 0.1667, 0.1136], ["Si", 0.6667, 0.5, 0.1136], ["Si", 0.8333, 0.8333, 0.1136], ["Si", 0.6667, 1.0, 0.1136], ["Si", 0.8333, 0.3333, 0.1136], ["Si", 0.0, 0.6667, 0.1136], ["Si", 0.0, 0.1667, 0.1136], ["C", 0.1667, 0.6667, 0.1278], ["C", 0.3333, 0.0, 0.1278], ["C", 0.1667, 0.1667, 0.1278], ["C", 0.3333, 0.5, 0.1278], ["C", 0.5, 0.8333, 0.1278], ["C", 0.5, 0.3333, 0.1278], ["C", 0.6667, 0.6667, 0.1278], ["C", 0.8333, 0.0, 0.1278], ["C", 0.6667, 0.1667, 0.1278], ["C", 0.8333, 0.5, 0.1278], ["C", 0.0, 0.8333, 0.1278], ["C", 0.0, 0.3333, 0.1278], ["Si", 0.1667, 0.6667, 0.1704], ["Si", 0.3333, 0.0, 0.1704], ["Si", 0.1667, 0.1667, 0.1704], ["Si", 0.3333, 0.5, 0.1704], ["Si", 0.5, 0.8333, 0.1704], ["Si", 0.5, 0.3333, 0.1704], ["Si", 0.6667, 0.6667, 0.1704], ["Si", 0.8333, 0.0, 0.1704], ["Si", 0.6667, 0.1667, 0.1704], ["Si", 0.8333, 0.5, 0.1704], ["Si", 0.0, 0.8333, 0.1704], ["Si", 0.0, 0.3333, 0.1704], ["C", 1.0, 0.5, 0.1844], ["C", 0.1667, 0.8333, 0.1844], ["C", 0.0, 0.0, 0.1844], ["C", 0.1667, 0.3333, 0.1844], ["C", 0.3333, 0.6667, 0.1844], ["C", 0.3333, 0.1667, 0.1844], ["C", 0.5, 0.5, 0.1844], ["C", 0.6667, 0.8333, 0.1844], ["C", 0.5, 1.0, 0.1844], ["C", 0.6667, 0.3333, 0.1844], ["C", 0.8333, 0.6667, 0.1844], ["C", 0.8333, 0.1667, 0.1844], ["Si", 1.0, 0.5, 0.2271], ["Si", 0.1667, 0.8333, 0.2271], ["Si", 0.0, 0.0, 0.2271], ["Si", 0.1667, 0.3333, 0.2271], ["Si", 0.3333, 0.6667, 0.2271], ["Si", 0.3333, 0.1667, 0.2271], ["Si", 0.5, 0.5, 0.2271], ["Si", 0.6667, 0.8333, 0.2271], ["Si", 0.5, 1.0, 0.2271], ["Si", 0.6667, 0.3333, 0.2271], ["Si", 0.8333, 0.6667, 0.2271], ["Si", 0.8333, 0.1667, 0.2271], ["C", 0.1667, 0.6667, 0.2414], ["C", 0.3333, 0.0, 0.2414], ["C", 0.1667, 0.1667, 0.2414], ["C", 0.3333, 0.5, 0.2414], ["C", 0.5, 0.8333, 0.2414], ["C", 0.5, 0.3333, 0.2414], ["C", 0.6667, 0.6667, 0.2414], ["C", 0.8333, 0.0, 0.2414], ["C", 0.6667, 0.1667, 0.2414], ["C", 0.8333, 0.5, 0.2414], ["C", 0.0, 0.8333, 0.2414], ["C", 0.0, 0.3333, 0.2414], ["H", 0.1667, 0.6667, 0.2655], ["H", 0.3333, 0.0, 0.2655], ["H", 0.1667, 0.1667, 0.2655], ["H", 0.3333, 0.5, 0.2655], ["H", 0.5, 0.8333, 0.2655], ["H", 0.5, 0.3333, 0.2655], ["H", 0.6667, 0.6667, 0.2655], ["H", 0.8333, 0.0, 0.2655], ["H", 0.6667, 0.1667, 0.2655], ["H", 0.8333, 0.5, 0.2655], ["H", 0.0, 0.8333, 0.2655], ["H", 0.0, 0.3333, 0.2655], ["Ti", 0.9765, 0.8034, 0.6789], ["O", 0.3328, 0.7102, 0.6536], ["Ti", 0.4948, 0.3664, 0.735], ["N", 0.3217, 0.006, 0.9093], ["O", 0.8336, 0.6614, 0.8142], ["O", 0.6441, 0.5206, 0.71], ["La", 0.2521, 0.8111, 0.865], ["O", 0.3394, 0.6667, 0.9634], ["N", 0.8282, 0.6558, 0.6576], ["O", 0.0589, 0.8432, 0.7762], ["Ti", 0.2058, 0.152, 0.6832], ["Ti", 0.944, 0.441, 0.8759], ["O", 0.9887, 0.1879, 0.7712], ["N", 0.8613, 0.1772, 0.9613], ["La", 0.4994, 0.8223, 0.9296], ["La", 0.2758, 0.5112, 0.6855], ["O", 0.2596, 0.2428, 0.8213], ["O", 0.1085, 0.9378, 0.8347], ["N", 0.5351, 0.7042, 0.7079], ["Ti", 0.1406, 0.2612, 0.7418], ["N", 0.3754, 0.4781, 0.9], ["Ti", 0.32, 0.6414, 0.8017], ["O", 0.9682, 0.4727, 0.9635], ["La", 0.3025, 0.0257, 0.7987], ["O", 0.1791, 0.3359, 0.9632], ["O", 0.2849, 0.7313, 0.711], ["La", 0.7874, 0.6898, 0.7517], ["O", 0.4959, 0.8289, 0.8694], ["O", 0.2826, 0.7875, 0.8121], ["N", 0.5717, 0.2443, 0.7213], ["Ti", 0.2052, 0.484, 0.8994], ["O", 0.306, 0.2866, 0.7627], ["O", 0.8433, 0.328, 0.8442], ["O", 0.4722, 0.003, 0.6526], ["N", 0.5792, 0.4544, 0.7706], ["O", 0.0083, 0.6298, 0.872], ["N", 0.4196, 0.5601, 0.8198], ["Ti", 0.027, 0.204, 0.9399], ["O", 0.0034, 0.8595, 0.9148], ["O", 0.4952, 0.4886, 0.9633], ["Ti", 0.4775, 0.8081, 0.7304], ["O", 0.1361, 0.5002, 0.793], ["O", 0.1524, 0.8225, 0.6536], ["O", 0.6789, 0.8292, 0.6547], ["O", 0.1679, 0.3002, 0.6554], ["O", 0.8247, 0.1667, 0.6559], ["Ti", 0.4832, 0.147, 0.6832], ["N", 0.4959, 0.3045, 0.913], ["O", 0.6487, 0.1346, 0.9129], ["N", 0.6866, 0.1607, 0.7827], ["O", 0.3991, 0.9614, 0.7582], ["Ti", 0.3844, 0.3605, 0.9333], ["O", 0.0091, 0.4944, 0.6569], ["La", 0.1222, 0.6691, 0.7548], ["Ti", 0.4305, 0.4052, 0.8042], ["O", 0.2403, 0.6651, 0.9084], ["O", 0.3382, 0.1654, 0.9622], ["O", 0.8272, 0.4315, 0.9076], ["La", 0.0709, 0.2973, 0.8234], ["O", 0.1296, 0.4131, 0.7283], ["Ti", 0.825, 0.8295, 0.9382], ["La", 0.6466, 0.0699, 0.8591], ["O", 0.6722, 0.9717, 0.7436], ["La", 0.8002, 0.0144, 0.6925], ["Ti", 0.4811, 0.1381, 0.9322], ["Ti", 0.5789, 0.0939, 0.7475], ["O", 0.0223, 0.9961, 0.6565], ["O", 0.8333, 0.076, 0.8239], ["O", 0.4936, 0.0013, 0.9634], ["O", 0.5112, 0.9833, 0.7033], ["La", 0.8295, 0.4535, 0.6931], ["O", 0.8326, 0.6766, 0.9619], ["N", 0.2796, 0.0217, 0.6945], ["O", 0.1629, 0.8572, 0.9631], ["O", 0.8325, 0.8167, 0.7026], ["O", 0.0533, 0.1175, 0.7123], ["O", 0.4332, 0.0639, 0.8439], ["O", 0.3906, 0.6937, 0.7633], ["Ti", 0.1592, 0.0046, 0.934], ["O", 0.5026, 0.5248, 0.6553], ["N", 0.0001, 0.0157, 0.9594], ["O", 0.0009, 0.7002, 0.7081], ["La", 0.5755, 0.6418, 0.8676], ["O", 0.3221, 0.3182, 0.7063], ["Ti", 0.8, 0.0567, 0.7835], ["Ti", 0.8065, 0.2916, 0.9368], ["La", 0.3448, 0.2021, 0.8704], ["O", 0.8786, 0.5258, 0.7561], ["O", 0.6813, 0.8372, 0.9646], ["La", 0.7524, 0.4103, 0.8022], ["O", 0.1451, 0.4818, 0.8601], ["O", 0.1861, 0.1808, 0.9152], ["O", 0.5453, 0.39, 0.8329], ["O", 0.3547, 0.1903, 0.6529], ["O", 0.6438, 0.3089, 0.6566], ["O", 0.8237, 0.8858, 0.7848], ["N", 0.0041, 0.3284, 0.9094], ["La", 0.0214, 0.6572, 0.9302], ["Ti", 0.3164, 0.8594, 0.6795], ["N", 0.713, 0.8022, 0.9061], ["Ti", 0.6469, 0.6609, 0.6816], ["Ti", 0.9547, 0.847, 0.809], ["O", 0.6697, 0.3049, 0.9626]]}, "definitions": "The barrier for holes is the channel's valence edge less the insulator's, and that for electrons is the insulator's conduction edge less the channel's. By our own rule, the glass's valence edge passes over one filled level for every 20 anions, which in oxides usually puts it 0.2 to 0.7 eV under the highest, and with nitrogen can put it further. Its conduction edge passes over up to as many empty levels that are spread over fewer than ten atoms.", "run_times": ["r²SCAN and HSE06 on the channel's crystal (8 atoms): 8 s on 16 vCPUs (Intel Xeon).", "melt, quench and vibrations of the glass with PET-MAD, 6 runs (100 atoms): 874 to 1,607 s each on 4 vCPUs (Intel Xeon).", "r²SCAN relaxation of the glass in the DFT code, 6 runs (100 atoms): 153 to 764 s each on 16 vCPUs (AMD EPYC, Intel Xeon).", "levels of the glass in the DFT code, once with HSE06 and twice with dielectric-dependent PBE0, 6 runs (100 atoms): 286 to 585 s each on 16 vCPUs (AMD EPYC, Intel Xeon).", "melt and quench of the insulator on the channel with PET-MAD, 10 runs (271 atoms): 593 to 1,262 s each on 16 vCPUs (AMD EPYC, Intel Xeon).", "r²SCAN relaxation of the stack in the DFT code, 10 runs (367 atoms): 201 to 1,029 s each on 16 vCPUs (AMD EPYC, Intel Xeon)."]}